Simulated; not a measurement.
{"formula": "Ca2Ni4InGe3", "space_group": "P-4m2", "property": "Bader charges", "method": {"name": "r²SCAN, with Bader's analysis of the density", "program": "our DFT code", "known_error": "In our tests on over 100 crystals, our DFT code's and VASP's mean charges of an element differed by 0.01 e in the median, and by about 0.3 e at most, in perchlorates, where our DFT code's match a calculation with all the electrons."}, "notes": ["Sites are numbered by element in the order of the structure's list, and are given only where an element's atoms differ by 0.05 e or more.", "A Bader charge is not an oxidation state: in a salt it's usually smaller, and in an alloy it also counts how the atoms share the space.", "Our own script averages the atoms' charges, and gives any maximum of the density on a bond between two like atoms of a non-metal or metalloid to those atoms.", "Electrons between the atoms, as in an electride, count as an atom's unless the density has a maximum there."], "values": {"mean_charges_e": {"Ca": 1.41, "Ni": -0.45, "In": 0.18, "Ge": -0.4}, "charges_of_unlike_sites_e": {"Ni1": -0.32, "Ni2": -0.31, "Ni3": -0.58}, "mean_basin_volumes_Å3": {"Ca": 13.3, "Ni": 16.0, "In": 19.6, "Ge": 19.7}}, "structure": {"cell": {"a": 4.138, "c": 9.888}, "sites": [["Ca", "2g", 0, 0.5, 0.239], ["Ni", "1a", 0, 0, 0], ["Ni", "1b", 0.5, 0.5, 0], ["Ni", "2g", 0, 0.5, 0.6454], ["In", "1c", 0.5, 0.5, 0.5], ["Ge", "1d", 0, 0, 0.5], ["Ge", "2g", 0, 0.5, 0.8817]], "relaxed_in": "r²SCAN", "starting_structure": "a calculated one from the Alexandria database"}, "ground_state": {"method": "r²SCAN", "program": "our DFT code", "energy_above_hull_meV_per_atom": 50, "magnetic_order": "none"}, "run_times": {"this_property": ["Our DFT code, r²SCAN single point with Bader charges (10 atoms, 576 k-points): 50 s on 4 vCPUs (AMD EPYC)."]}}